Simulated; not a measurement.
{"formula": "Zn2P2S6", "space_group": "R-3", "property": "effective masses", "method": {"name": "r²SCAN+rVV10 without spin–orbit coupling or phonons, as the bare bands' conductivity masses, averaged over each edge's carriers at 300 K", "program": "The DFT code and BoltzTraP2 26.3.1", "known_error": "In our tests against HSE06 with spin–orbit coupling, r²SCAN's mean masses were 8% off for the electrons of 12 semiconductors and 13% off for the holes of nine, which were mostly too light."}, "notes": ["A carrier's mass is the harmonic mean over directions.", "The distance to the next band is the least at one k-point, among the states within 0.1 eV of the edge.", "Values are capped at 50 mₑ. A heavier mass is only rough, and the interpolation's noise can make it far too light.", "Coordinates of k are in the reciprocal axes of the conventional cell.", "The remaining notes are on the crystal's structure and ground state.", "The gap in r²SCAN+rVV10 is typically 20 to 30% too narrow, by our tests."], "structure": {"cell": {"a": 5.946, "c": 19.301}, "sites": [["Zn", "6c", 0, 0, 0.167], ["P", "6c", 0, 0, 0.4431], ["S", "18f", 0.0009, 0.3315, 0.5827]], "relaxed_in": "r²SCAN+rVV10", "starting_structure": "a calculated one from the Open Quantum Materials Database"}, "values": {"electron_mass_mₑ": 0.34, "electron_masses_by_direction_mₑ": {"in the ab plane": 0.25, "along c": 1.2}, "electron_density_of_states_mass_mₑ": 0.42, "effective_density_of_conduction_states_at_300_K_per_cm3": 6.8e+18, "conduction_bottom_at": "Γ", "distance_to_the_next_conduction_band_eV": 1.07, "hole_mass_mₑ": 0.81, "hole_masses_by_direction_mₑ": {"in the ab plane": 0.54, "along c": "over 50"}, "hole_density_of_states_mass_mₑ": 3.7, "effective_density_of_valence_states_at_300_K_per_cm3": 1.8e+20, "valence_top_at": "near k = (0.68, −0.34, 0.28)", "distance_to_the_next_valence_band_eV": 0.35}, "ground_state": {"method": "r²SCAN+rVV10", "program": "dft", "energy_above_hull_meV_per_atom": 0, "magnetic_order": "none"}, "notes_on_the_results": {"notes": ["Holes, whose edge lies at a point near k = (0.68, −0.34, 0.28): 0.54 mₑ in the ab plane and 200 along c, with a harmonic mean of 0.81. Their density-of-states mass, with all bands and valleys, is 3.66 mₑ. At the edge's own wavevector, the next band lies 0.66 eV lower. Among the states within 0.1 eV of the edge, that vertical distance falls to about 0.35 eV."]}, "run_times": {"this_property": ["r²SCAN+rVV10 single point with band energies, 2 runs (10 atoms, 4×4×4 k-mesh): 6 s (bands at 1 k-point) and 10 s (bands at 43 k-points) on 4 vCPUs (AMD EPYC).", "r²SCAN+rVV10 single point with band energies, 5 runs (10 atoms, 4×4×4 k-mesh): from 7 s (bands at 190 k-points) to 10 s (bands at 320 k-points) on 16 vCPUs (AMD EPYC), summing to 43 s.", "BoltzTraP2, band interpolation and Boltzmann transport (10 atoms, 3 bands, 735 irreducible k-points): 23 s on 4 vCPUs (Intel Xeon).", "Together these used 14 vCPU-minutes."]}}